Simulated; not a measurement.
{"formula": "Nd2(HPO3)3·H2O", "space_group": "P2_1/c", "property": "band gap", "method": {"name": "HSE06, without phonons or spin–orbit coupling", "program": "our DFT code"}, "notes": ["Real 4f levels can lie within the gap, and absorb light below it.", "Coordinates of k are in the reciprocal axes of the conventional cell.", "The remaining notes are on the crystal's structure and ground state.", "Nd is calculated as trivalent, with its 4f electrons held in the core, so their moment and levels are left out. Its PAW file is pslibrary's, regenerated with an added f projector that was set by agreement with VASP."], "values": {"band_gap_eV": 7.48, "gap_type": "indirect, but nearly direct", "valence_top_at": "zone-boundary point k = (0.5, 0.5, 0)", "conduction_bottom_at": "zone-boundary point k = (0.5, 0, 0)", "least_direct_gap_eV": 7.5, "least_direct_gap_at": "zone-boundary point k = (0.5, 0, 0)"}, "structure": {"cell": {"a": 9.567, "b": 8.002, "c": 13.512, "beta": 113.47}, "sites": [["Nd", "4e", 0.0906, 0.212, 0.4623], ["Nd", "4e", 0.3162, 0.0799, 0.2675], ["H", "4e", 0.1461, 0.7441, 0.3335], ["H", "4e", 0.2787, 0.0726, 0.8307], ["H", "4e", 0.3055, 0.7291, 0.5207], ["H", "4e", 0.3614, 0.0319, 0.7517], ["H", "4e", 0.4981, 0.1079, 0.0208], ["P", "4e", 0.045, 0.6154, 0.3288], ["P", "4e", 0.2681, 0.6956, 0.1003], ["P", "4e", 0.4448, 0.2498, 0.0547], ["O", "4e", 0.0573, 0.17, 0.1142], ["O", "4e", 0.0614, 0.0876, 0.2903], ["O", "4e", 0.1395, 0.0381, 0.8805], ["O", "4e", 0.1438, 0.5634, 0.045], ["O", "4e", 0.1919, 0.6707, 0.6437], ["O", "4e", 0.3352, 0.1898, 0.1058], ["O", "4e", 0.3456, 0.118, 0.7979], ["O", "4e", 0.3424, 0.1543, 0.4528], ["O", "4e", 0.4129, 0.6184, 0.1815], ["O", "4e", 0.4171, 0.6584, 0.8696]], "relaxed_in": "r²SCAN", "starting_structure": "a measured one from the Crystallography Open Database"}, "ground_state": {"method": "r²SCAN", "program": "our DFT code", "energy_above_hull_meV_per_atom": 27, "band_gap_eV": 6.29, "magnetic_order_without_4f_moments": "none"}, "notes_on_the_results": {"on_the_method": {"known_error": "In our tests on 19 crystals other than halides to which it gave over 6 eV, HSE06 missed the measured gap, mostly an edge of absorption, by 0.65 eV on average, and was usually too narrow."}}, "run_times": {"this_property": ["Our DFT code, HSE06 single point with band energies (80 atoms, 9 k-points, bands at 8 k-points): 13 min on 32 vCPUs (AMD EPYC)."]}}